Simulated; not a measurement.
{"formula": "Zr3RuO", "space_group": "Cmcm", "property": "relaxed structure and formation energy", "method": {"name": "r²SCAN", "program": "dft", "known_error": "On compounds other than oxides and halides in our tests, it missed measured formation enthalpies by 0.06 eV per atom and volumes by 1.6% on average. Its competing phases and elements may have used one too. Put on one zero, their energies agreed within 0.13 meV per atom in nine of ten, but about one magnetic run in fifty ended in another state."}, "notes": ["A learned potential took the relaxation's first steps, and DFT finished it. No distortion of lower symmetry was looked for, except any that an order of spins or orbitals brings, so the crystal may be unstable against one.", "The hull is built from a list of measured and predicted phases of these elements, in the same method. Most of those were relaxed by a learned potential and then loosely by DFT, which in a few left the potential's cell as it was.", "In our tests the cohesive energies of 22 transition metals missed by 0.4 eV per atom on average, and a compound carries its elements' errors in proportion.", "The states at the Fermi level are averaged over about 0.1 eV.", "A label such as Zr1 counts that element's sites, in the structure's order.", "The formation energy is relative to ω-Zr (lower in r²SCAN than its usual form), hcp Ru and O₂ molecules.", "Our list of phases has no other structure of this formula, so none was compared."], "structure": {"cell": {"a": 3.296, "b": 11.431, "c": 8.915}, "sites": [["Zr", "4c", 0, 0.0573, 0.25], ["Zr", "8f", 0, 0.3645, 0.0596], ["Ru", "4c", 0, 0.7464, 0.25], ["O", "4a", 0, 0, 0]], "relaxed_in": "r²SCAN", "before_relaxation": {"source": "a calculated one from the Open Quantum Materials Database", "space_group": "Cmcm", "cell": {"a": 3.316, "b": 11.426, "c": 8.963}, "sites": [["Zr", "4c", 0, 0.0568, 0.25], ["Zr", "8f", 0, 0.364, 0.0582], ["Ru", "4c", 0, 0.7463, 0.25], ["O", "4a", 0, 0, 0]]}}, "values": {"formation_energy_eV_per_atom": -1.429, "energy_above_hull_meV_per_atom": 50, "cohesive_energy_eV_per_atom": 6.67, "band_gap_eV": 0.0, "states_at_fermi_level_per_eV_per_atom": 0.49, "unenhanced_sommerfeld_coefficient_mJ_per_K2_per_mol_of_atoms": 1.16, "density_g_per_cm3": 7.73, "volume_Å3_per_atom": 16.79, "magnetic_order": "none", "dimensions_of_bonding": 3, "is_polar": false, "nearest_neighbours_Å": {"Zr–O": 2.32, "Zr–Ru": 2.72}, "neighbours": {"Zr1": "2 O at 2.32 Å (147° apart), 2 Ru at 2.72 Å and 10 Zr (4 at 3.23, 2 at 3.30 and 4 at 3.34 Å)", "Zr2": "2 O at 2.32 Å (90° apart), 3 Ru (2 at 2.72 and 1 at 3.04 Å) and 10 Zr at 3.23 to 3.40 Å", "Ru": "8 Zr (6 at 2.72 and 2 at 3.04 Å)", "O": "6 Zr at 2.32 Å [OZr₆ octahedron]"}, "shortest_distances_of_other_pairs_Å": {"Ru–Ru": 3.3}, "lowest_mixture_of_other_formulas": [{"formula": "Zr2O", "space_group": "P-31m", "share_of_atoms": 0.6, "formation_energy_eV_per_atom": -1.985, "structure_is_from": "OQMD"}, {"formula": "ZrRu", "space_group": "Pm-3m", "share_of_atoms": 0.4, "formation_energy_eV_per_atom": -0.72, "structure_is_from": "the Materials Project"}], "energy_above_that_mixture_meV_per_atom": 50}, "notes_on_the_results": {"notes": ["The relaxed crystal is itself among the listed phases, one from OQMD.", "No lower state came from starting with parallel or opposed spins."]}, "run_times": {"relaxation_and_ground_state": ["r²SCAN single point, 8 runs (10 atoms): from 10 s (180 k-points, light settings) to 25 s (180 k-points, spin-polarised, light settings) on 4 vCPUs (AMD EPYC), summing to 2.2 min.", "r²SCAN single point, 4 runs (20 atoms, 96 k-points, spin-polarised, light settings): 12 to 17 s each on 16 vCPUs (AMD EPYC), summing to 62 s.", "r²SCAN relaxation (10 atoms, 288 k-points, 6 steps): 11 s on 16 vCPUs (AMD EPYC).", "r²SCAN single point with band energies (10 atoms, 288 k-points, bands at 238 k-points): 13 s on 16 vCPUs (AMD EPYC).", "Together these used 32 vCPU-minutes."]}}